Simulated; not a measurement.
{"film": "amorphous In–Zn oxide (In:Zn = 2:1)", "defect": "one H in an oxygen vacancy", "method": "Plane-wave PAW DFT in VASP 6.6.1, with the potentials In_d, Ga_d_GW, Zn, O and H, at 450 eV, in a periodic amorphous cell of about 72 metal atoms, made self-consistent at the one k-point (¼, ¼, ¼). Each run begins with a rough one in PBEsol, which in a charged cell gives a BRMIX warning, as it starts from neutral atoms. Every run is a single point at a structure that r²SCAN relaxed in our DFT code, in a cell that a learned potential had quenched. A defect's structure is a minimum from a search about one site. It needn't be the lowest there, nor its charge the stable one. The cell has one defect for about 100 O, and a uniform background cancels any charge. Its O are matched to the perfect film's by the least movement, which also names any vacant site, and a distance from the defect is from the nearest of that site and its H. r²SCAN and LAK are meta-GGAs, and HSE06 is a screened hybrid. A shift is a core electron's binding energy, as XPS sees it, less its element's mean in the perfect cell. An initial-state shift has no hole, and is that of the depth of r²SCAN's 1s level, for the metals too. A shift with the hole comes from the cost in total energy of taking an electron from one atom's O 1s, In 3d, Ga 2p or Zn 2p shell and out of the cell, while the valence electrons relax, without spin, and the atoms and the other core electrons are held. That cost less the 1s level's depth is set against its mean over eight O, or two atoms of that metal, drawn at random from the perfect cell, and the difference is added to the initial-state shift. A defect's cell is aligned with the perfect one on the levels of the half of the atoms that lie furthest from the defect. The atoms described are any hydroxyl's O, the nearest metal to any H on metal and, where electrons are trapped, the nearby metal or pair of metals whose spheres gain most s electrons in r²SCAN. Beside an H, those must also match the metals that hold the electrons in our DFT code. If that leaves no O or no metal, the most changed one is added, which is that within 4 Å whose 1s level the defect moves most, up or down. In, Ga and Zn count as bonded to O within 2.65, 2.35 and 2.5 Å, and to H within 2.45, 2.2 and 2.25, and H to O within 1.3.", "film's_making": "The film is modelled by 8 cubic, periodic and stoichiometric cells of 168 atoms, with no surface and no hydrogen of their own. A learned potential cooled each from a melt, at 30 K/ps from 1,900 to 700 K, at no pressure. Most compositions were cooled more slowly, but those like this one then tend to crystallise. r²SCAN relaxed the cells to zero pressure, though a cube keeps a shear stress of about 1 GPa, and aged them: it put a vacancy (neutral, and +2) or a proton at each O, or a hydride beside each metal atom, relaxed, undid that and relaxed again, and kept any form that was over 0.04 eV lower with no O–O or metal–metal bond. A wider search can still find lower ones. A sputtered or ALD film isn't made so, and its structure may differ.", "known_errors": "An initial-state shift can have the wrong sign beside a defect: in our first 450 or so defects, r²SCAN's hole added 0.4 to 1.0 eV at a hydroxyl, and took 0.3 to 1.0 eV from a metal with trapped electrons, 0.2 ± 0.1 from a hydride's metal and 0.1 ± 0.2 from an O beside a vacancy. Beside a charged defect that was alone, with no free carriers, the shifts would be roughly 0.2 eV higher for each positive charge and lower for each negative one, which can be 100% of them, and that isn't added. The few drawn atoms leave the zero of the shifts with a hole unsure by about 0.04 eV, or 8% of a shift of 0.5 eV. In five defects' cells, a cutoff of 600 eV or four k-points moved r²SCAN's shifts by at most 0.01 eV, or 2% of their mean size. Between gases, such shifts were within about 5% of those of PySCF with all electrons, though each metal had only two or three gases. No larger cell was tried, and no second code has repeated a film.", "lab_check": "Against hydroxyls' measured O 1s shifts in eight crystalline hydroxides and oxyhydroxides, r²SCAN's were 14% (0.16 eV) off on average, mostly too small, which passes our bar of 25%. LAK's and HSE06's were 12% off. In amorphous InGaZnO₄, ZnGa₂O₄ and ZnAl₂O₄, seven separations of O 1s from a metal's line, less the same in that metal's own oxide, were 92% (0.23 eV) off in r²SCAN, which misses that bar, though the sources themselves scatter by 0.1 to 0.3 eV. The shifts of metal–metal bonds in GaSe and InSe had the right sign and were 33% too small, but are too few for a test. No shift at a vacancy or a hydride was checked.", "series": "XPS shifts: single H atoms in oxygen vacancies in amorphous In–Zn oxide (In:Zn = 2:1)", "cell": {"name": "cell 5, site 156", "atoms_with_no_defect": "In48 Zn24 O96", "side_Å": 12.98, "film's_density_g/cm³": 6.48}, "charge": "−1", "hydrogen_is": "H on metal", "metals_about_the_vacant_site_in_the_perfect_film": "In4", "atoms_within_4_Å_of_the_defect_or_described_below,_by_their_numbers_in_this_cell,_xyz_in_Å": "the vacant site: 0.09 -0.25 -0.37; H 167: 0.00 0.00 0.00; In 31: -1.29 1.07 -1.00; In 16: 1.88 0.19 0.80; O 103: -0.76 -0.55 -2.30; In 41: 0.57 -2.08 -1.62; O 148: 0.25 0.44 2.33; In 2: -0.42 -1.54 1.87; O 147: 2.32 -1.26 -0.67; O 98: -0.38 -2.72 0.18; O 161: 1.40 2.29 0.41; O 157: -1.72 2.46 0.54; Zn 71: -0.11 2.60 1.66; O 133: -3.24 0.42 -0.15; O 162: -2.49 -0.98 1.99; O 110: -0.22 2.74 -2.04; In 21: -2.94 1.16 1.95; Zn 49: -3.50 -1.46 0.27; O 149: 1.33 -2.74 2.39; O 117: -2.66 1.35 -2.67; O 165: -3.00 -2.51 -1.27; O 115: 3.05 -0.65 2.42; Zn 65: 1.07 3.72 -0.96; In 30: 1.28 -2.69 -4.30", "about_this_form": ["In r²SCAN this form's highest filled level lies over the conduction edge or within 0.3 eV of it, so in a larger cell the band may take its electrons.", "Its H is bonded as at charge +1, and metals nearby trap the two further electrons. Except in Ga-rich films with no In, such forms nearly always lie over their site's form at +1 in HSE06, even with the Fermi level at the conduction edge."], "atoms": [{"line": "O 1s of atom 117", "is": "the most changed O within 4 Å", "neighbours_(and_how_many_O_each_metal_has)": "In at 2.07 Å (6 O), In at 2.17 Å (6 O), In at 2.18 Å (5 O), In at 2.30 Å (5 O)", "from_the_defect_Å": 3.93, "in_the_perfect_film": "In at 2.11 Å (5 O), In at 2.12 Å (6 O), In at 2.14 Å (6 O), In at 2.40 Å (6 O)", "moved_from_there_Å": 0.6, "initial-state_shift_in_r²SCAN_eV": -0.12, "of_which_the_change_from_the_perfect_film_eV": -0.54, "shift_with_the_hole_eV": {"r²SCAN": -0.04, "LAK": -0.03, "HSE06": -0.03}}, {"line": "In 3d of atom 31", "is": "the nearest metal to an H on metal", "neighbours": "O at 2.13, 2.14, 2.18, 2.23 and 2.24 Å; H at 1.95 Å; nearest metal Zn at 3.29 Å", "from_the_defect_Å": 1.95, "in_the_perfect_film": "O at 2.07, 2.07, 2.11, 2.20 and 2.22 Å; nearest metal Zn at 3.23 Å", "moved_from_there_Å": 0.16, "initial-state_shift_in_r²SCAN_eV": -0.09, "of_which_the_change_from_the_perfect_film_eV": -0.08, "shift_with_the_hole_eV": {"r²SCAN": -0.2, "LAK": -0.22, "HSE06": -0.25}}, {"line": "In 3d of atom 30", "is": "a metal with a share of the trapped electrons", "neighbours": "O at 2.12, 2.19, 2.23 and 2.30 Å; nearest metal In at 2.84 Å", "from_the_defect_Å": 4.78, "in_the_perfect_film": "O at 2.12, 2.13, 2.14, 2.14 and 2.15 Å; nearest metal Zn at 3.00 Å", "moved_from_there_Å": 0.23, "s_electrons_gained_in_r²SCAN": 0.13, "initial-state_shift_in_r²SCAN_eV": 0.23, "of_which_the_change_from_the_perfect_film_eV": 0.32, "shift_with_the_hole_eV": {"r²SCAN": -0.3, "LAK": -0.32, "HSE06": -0.38}}, {"line": "In 3d of atom 41", "is": "a metal with a share of the trapped electrons", "neighbours": "O at 2.13, 2.13, 2.15 and 2.53 Å; nearest metal In at 2.84 Å", "from_the_defect_Å": 2.26, "in_the_perfect_film": "O at 2.13, 2.15, 2.19, 2.20, 2.35 and 2.38 Å; nearest metal In at 2.98 Å", "moved_from_there_Å": 0.37, "s_electrons_gained_in_r²SCAN": 0.11, "initial-state_shift_in_r²SCAN_eV": 0.27, "of_which_the_change_from_the_perfect_film_eV": 0.16, "shift_with_the_hole_eV": {"r²SCAN": -0.25, "LAK": -0.3, "HSE06": -0.34}}], "other_atoms_within_4_Å": {"columns": "the atom (and its neighbours), its distance from the defect in Å, its initial-state shift in r²SCAN, and the change in that from the perfect film, in eV", "rows": ["In 16 (5 O and 1 H, was 6 O) 2.05 0.23 0.20", "O 103 (In3) 2.13 -0.32 -0.49", "O 148 (In3Zn) 2.38 0.06 0.06", "In 2 (5 O, was 6 O) 2.46 0.10 0.08", "O 147 (In3, was In4) 2.46 -0.32 0.17", "O 98 (In2Zn2) 2.58 -0.01 0.26", "O 161 (In2Zn2) 2.72 -0.17 0.04", "O 157 (In3Zn) 3.05 -0.26 -0.08", "Zn 71 (5 O) 3.08 0.07 0.07", "O 133 (In3Zn) 3.27 -0.43 -0.05", "O 162 (In3Zn) 3.33 0.20 -0.02", "O 110 (In2Zn2) 3.42 0.54 -0.09", "In 21 (6 O) 3.71 0.11 -0.03", "Zn 49 (4 O) 3.80 -0.35 -0.15", "O 149 (In3Zn) 3.87 -0.48 0.02", "O 165 (InZn2, was In2Zn2) 3.93 -0.11 -0.34", "O 115 (In3) 3.95 -0.31 0.10", "Zn 65 (4 O) 3.99 0.22 0.02"]}, "initial-state_shifts_in_r²SCAN_of_the_cell's_95_O": {"mean_change_from_the_perfect_film_of_the_13_within_4_Å_eV": -0.07, "greatest_eV": {"here": 0.7, "at_the_same_sites_in_the_perfect_film": 0.73}, "number_over_+0.8_eV": {"here": 0, "at_the_same_sites_in_the_perfect_film": 0}}, "rough_addition_to_the_shifts_beside_the_defect_if_it_were_alone,_with_no_background_or_free_carriers,_as_a_point_charge_in_the_film's_calculated_static_permittivity_eV": -0.19, "mean_seconds_for_one_hole_on_16_vCPUs,_with_the_last_two_starting_from_r²SCAN's_orbitals": {"the start in PBEsol": 278, "r²SCAN": 572, "LAK": 655, "HSE06": 2609}, "run_times": ["r²SCAN ground state, with core levels and field gradients, in VASP, 2 runs (168 atoms): 642 to 785 s each on 16 vCPUs (AMD EPYC).", "single points with a core hole in r²SCAN, then LAK, then HSE06, in VASP, 4 runs (168 atoms): 3,149 to 5,260 s each on 16 vCPUs (AMD EPYC, Intel Xeon).", "LAK ground state, with core levels and field gradients, in VASP (168 atoms): 562 s on 16 vCPUs (Intel Xeon).", "HSE06 ground state, with core levels and field gradients, in VASP (168 atoms): 3,656 s on 16 vCPUs (AMD EPYC)."]}